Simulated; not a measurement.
{"title": "The resistivity that dilute Cd adds to Ir", "method": "Plane-wave PAW DFT in our DFT code, at 570 eV with a Fermi–Dirac smearing of 0.1 eV. In a small cell of 64 sites, r²SCAN relaxed each defect from one or more shaken starts with no symmetry, and the lowest end was searched for lower electronic and magnetic states in each functional but LAK, which is run without spin, and only where r²SCAN finds no moment. A moment that gains under 0.01 eV is dropped. That form, and up to two within 0.2 eV of it, were then relaxed with their symmetry held in a large cell of 216 sites at the crystal's own lattice, which chose between them. The resistivity is that of a lone defect in the infinite metal, to all orders in the large cell's self-consistent potential (on 4×4×4 k-points), and is averaged over its equivalent sites and orientations. One at.% is one defect for each 100 of the crystal's atoms. PBEsol, RPBE and LAK take the same structure, scaled to their own volume of the crystal. It's the cold, dilute limit, with no phonons, clusters or Kondo effect, and with no spin–orbit coupling unless that is named.", "our tests": "In our r²SCAN tests on about ten symmetric defects in six good metals, a denser mesh or a smearing of 0.04 eV changed the resistivity by at most 2%, and a cell of half the size by at most 4% (or 5% for one very weak scatterer). On 28 impurities' places, about twice as many fresh starts of the same kinds found nothing lower by more than about 0.01 eV, but other kinds of start often did. The functionals' spread is no bound on the error. Where H, B, C, N, O, F, P, S, Cl or Ar stands for a host atom, it was also searched from farther off that site. That found a lower form or pair at about one site in five, as their records say. Other guests had that search only in a few roomy hosts. About 600 of the searched sites also had a wider search in VASP, which led to a still lower form or pair at about 4% of them, so some of the rest probably have one too.", "lab check": "This method passed its lab check on elemental metals. The main method differed from the measured residual resistivities of 67 solutes and vacancies, in 12 elemental metals, by 30% on average, where our limit for passing is 35%. The 6 vacancies were off by a factor of 1.6 on average (5 too high), and the 12 solutes in cobalt by a factor of 1.6 on average (11 too low). The worst was a magnetic solute, too low by a factor of 4.9 in r²SCAN, but within a quarter in three other functionals. The main method differed from 6 less certain values, among them Ru's only two, by a factor of 2.3 on average. We found no measurement for Rh, Ir or a compound.", "host": {"formula": "Ir", "structure": "fcc", "space group": "Fm-3m (225)", "a, b and c in r²SCAN, Å": [3.846, 3.846, 3.846]}, "defects": [{"defect": "Cd on the Ir site", "the added resistivity in the dilute limit, in µΩ·cm per at.%, as a mean over directions": {"r²SCAN": 3.99, "PBEsol": 3.94, "RPBE": 3.99, "LAK": 4.13}, "the methods' range, as % of their mean": 5, "that resistivity from the small cell, in r²SCAN": {"relaxed": 4.05, "with the host's atoms left on their sites": 3.88, "relaxed, with spin–orbit coupling": 4.62}, "the relaxed defect, in r²SCAN": {"nearest atoms' distances from it, Å (and those of their sites in the perfect crystal)": ["12 Ir at 2.77 (2.72)"], "largest move of a host atom, Å": 0.05, "swelling of the crystal at a fixed number of sites, Å³, from the stress": 4.1, "Bader charge, e": 0.63}, "search": {"starts": 1}}], "series": ["The resistivity of Cd in place of an atom in conductors for wiring", "The resistivity of foreign atoms on the Ir site of Ir"], "structures, in r²SCAN": {"crystal": {"primitive vectors, Å": [[0.0, 1.9228, 1.9228], [1.9228, 0.0, 1.9228], [1.9228, 1.9228, 0.0]], "atoms, Å": ["Ir 0 0 0"], "supercell, in primitive vectors": [[6, 0, 0], [0, 6, 0], [0, 0, 6]]}, "Cd on the Ir site": {"place in the crystal, Å": [0.0, 0.0, 0.0], "nearest atoms, from there": ["Cd 0 0 0", "Ir 1.957 1.957 0", "Ir -1.957 -1.957 0", "Ir 1.957 0 1.957", "Ir 0 -1.957 1.957", "Ir -1.957 0 -1.957", "Ir 0 1.957 -1.957", "Ir 0 1.957 1.957", "Ir -1.957 0 1.957", "Ir -1.957 1.957 0", "Ir 0 -1.957 -1.957", "Ir 1.957 0 -1.957", "Ir 1.957 -1.957 0", "Ir 0 0 3.831", "Ir 0 3.831 0", "Ir -3.831 0 0", "Ir 3.831 0 0", "Ir 0 -3.831 0", "Ir 0 0 -3.831"]}}, "run_times": ["r²SCAN relaxation of the perfect crystal in our DFT code (1 atoms): 4 s on 8 vCPUs (AMD EPYC).", "r²SCAN relaxations from several starts, without symmetry, in our DFT code (64 atoms): 846 s on 16 vCPUs (Intel Xeon 6975P-C).", "r²SCAN search for lower electronic states in our DFT code (64 atoms): 1,981 s on 16 vCPUs (Intel Xeon).", "PBEsol stresses of the perfect crystal, for its volume, in our DFT code (1 atoms): 7 s on 8 vCPUs (AMD EPYC).", "PBEsol search for lower electronic states in our DFT code (64 atoms): 305 s on 16 vCPUs (Intel Xeon).", "RPBE stresses of the perfect crystal, for its volume, in our DFT code (1 atoms): 7 s on 8 vCPUs (AMD EPYC).", "RPBE search for lower electronic states in our DFT code (64 atoms): 139 s on 16 vCPUs (AMD EPYC).", "r²SCAN relaxation in our DFT code (216 atoms): 249 s on 16 vCPUs (AMD EPYC 9755).", "r²SCAN residual resistivity in our DFT code, 3 runs (64 to 216 atoms): 47 to 349 s each on 16 vCPUs (AMD EPYC, Intel Xeon).", "PBEsol residual resistivity in our DFT code (216 atoms): 701 s on 16 vCPUs (Intel Xeon).", "RPBE residual resistivity in our DFT code (216 atoms): 347 s on 16 vCPUs (AMD EPYC 9R45).", "LAK stresses of the perfect crystal, for its volume, in our DFT code (1 atoms): 8 s on 8 vCPUs (AMD EPYC).", "LAK residual resistivity in our DFT code (216 atoms): 617 s on 16 vCPUs (Intel Xeon 6975P-C).", "r²SCAN+SOC residual resistivity in our DFT code (64 atoms): 504 s on 16 vCPUs (Intel Xeon 6975P-C).", "r²SCAN single point on the perfect supercell in our DFT code, 2 runs (64 to 216 atoms): 8 to 52 s each on 16 vCPUs (AMD EPYC).", "PBEsol single point on the perfect supercell in our DFT code (216 atoms): 41 s on 16 vCPUs (AMD EPYC).", "RPBE single point on the perfect supercell in our DFT code (216 atoms): 55 s on 16 vCPUs (AMD EPYC).", "r²SCAN stresses of the perfect crystal, for its volume, in our DFT code (1 atoms): 6 s on 8 vCPUs (AMD EPYC)."]}